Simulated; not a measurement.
{"formula": "K5V3Cl12", "space_group": "P-62m", "property": "relaxed structure and formation energy", "method": {"name": "r²SCAN+U+rVV10 (U = 1 eV on V)", "program": "dft", "known_error": "On oxides and halides with a U in our tests, it missed measured formation enthalpies by 0.03 eV per atom and volumes by 2% on average. Its competing phases and elements may have used any of our builds. Put on one zero, their energies agreed within 0.13 meV per atom in nine of ten, but about one magnetic run in fifty ended in another state."}, "notes": ["A learned potential took the relaxation's first steps, and DFT finished it. No distortion of lower symmetry was looked for, except any that an order of spins or orbitals brings, so the crystal may be unstable against one.", "The hull is built from a list of measured and predicted phases of these elements, in the same method. Most of those were relaxed by a learned potential and then loosely by DFT, which in a few left the potential's cell as it was.", "The energies of the metals with a U, and of O₂, F₂ and Cl₂, each have a shift that is fitted to measured formation enthalpies.", "The states at the Fermi level are averaged over about 0.1 eV.", "A label such as K1 counts that element's sites, in the structure's order.", "The formation energy is relative to bcc K, V's fitted energy and Cl₂'s fitted energy.", "Our list of phases has no other structure of this formula, so none was compared.", "r²SCAN+U+rVV10 can choose the wrong magnetic order, or give one to a crystal that really has none."], "caution": "Some of these results are doubtful; see the notes after them.", "structure": {"cell": {"a": 12.415, "c": 3.805}, "sites": [["K", "2c", "1/3", "2/3", 0], ["K", "3f", 0.2834, 0, 0], ["V", "3g", 0.6689, 0, 0.5], ["Cl", "3f", 0.5384, 0, 0], ["Cl", "3f", 0.803, 0, 0], ["Cl", "6k", 0.2145, 0.4411, 0.5]], "relaxed_in": "r²SCAN+U+rVV10 (U = 1 eV on V)", "before_relaxation": {"source": "a calculated one from the Alexandria database", "space_group": "P-62m", "cell": {"a": 12.679, "c": 3.865}, "sites": [["K", "2c", "1/3", "2/3", 0], ["K", "3f", 0.2846, 0, 0], ["V", "3g", 0.6701, 0, 0.5], ["Cl", "3f", 0.5447, 0, 0], ["Cl", "3f", 0.7991, 0, 0], ["Cl", "6k", 0.216, 0.4384, 0.5]]}}, "values": {"formation_energy_eV_per_atom": -1.929, "energy_above_hull_meV_per_atom": 15, "band_gap_eV": 0.0, "states_at_fermi_level_per_eV_per_atom": 0.36, "unenhanced_sommerfeld_coefficient_mJ_per_K2_per_mol_of_atoms": 0.86, "density_g_per_cm3": 2.53, "volume_Å3_per_atom": 25.39, "magnetic_order": "ferromagnetic", "kind_of_order_is_decided_in_this_method": false, "net_moment_μB_per_formula_unit": 8.0, "dimensions_of_bonding": 3, "is_polar": false, "nearest_neighbours_Å": {"V–Cl": 2.44, "K–Cl": 3.05}, "neighbours": {"K1": "9 Cl (6 at 3.08 and 3 at 3.62 Å)", "K2": "7 Cl (4 at 3.05, 2 at 3.12 and 1 at 3.17 Å)", "V": "6 Cl (2 at 2.44, 2 at 2.50 and 2 at 2.53 Å) [VCl₆ octahedron, angles 82 to 99°]", "Cl1": "2 V at 2.50 Å (99° apart) and 3 K (1 at 3.17 and 2 at 3.62 Å)", "Cl2": "2 V at 2.53 Å (98° apart) and 2 K at 3.12 Å", "Cl3": "1 V at 2.44 Å and 4 K (2 at 3.05 and 2 at 3.08 Å)"}, "shortest_distances_of_other_pairs_Å": {"K–K": 3.8, "V–V": 3.8}, "lowest_mixture_of_other_formulas": [{"formula": "K3VCl6", "space_group": "P2_1/c", "share_of_atoms": 0.5, "formation_energy_eV_per_atom": -1.991, "structure_is_by_analogy": true}, {"formula": "KVCl3", "space_group": "Pnma", "share_of_atoms": 0.5, "formation_energy_eV_per_atom": -1.897, "structure_is_by_analogy": true}], "energy_above_that_mixture_meV_per_atom": 15}, "notes_on_the_results": {"notes": ["Through its 6 Cl, V shares edges with 2 V. That count leaves out K.", "The relaxed crystal is itself among the listed phases, one from Alexandria.", "The magnetic order is undecided, since the lowest states are too close to rank with confidence.", "Occupations of the d shells' natural orbitals, out of 1 for each spin, with U = 1 eV on V: V, majority 0.99 × 2, 0.71, 0.21, 0.18 and minority 0.16, 0.14, 0.04 × 2, 0.03.", "The electrons with a U may settle in several states, and this is the lowest that a search found in this cell.", "The crystal comes out as a metal with its U, which suits insulators: a U favours moments, and an order of charges or orbitals that would open a gap can be missed."]}, "run_times": {"relaxation_and_ground_state": ["The learned potential PET-OMat, first guess at the structure, which DFT may not use (20 atoms): 8 s on 4 vCPUs (AMD EPYC).", "r²SCAN+U+rVV10 single point, 6 runs (spin-polarised): from 21 s (20 atoms, 20 k-points, light settings) to 1.9 min (40 atoms, 112 k-points) on 4 vCPUs, summing to 6.1 min.", "r²SCAN+U+rVV10 search for the lowest filling of the orbitals (20 atoms, 16 k-points, spin-polarised, light settings): 63 s on 16 vCPUs (AMD EPYC).", "r²SCAN+U+rVV10 search for the lowest filling of the orbitals (20 atoms, 16 k-points, spin-polarised, light settings): 3 s on one H100 GPU.", "r²SCAN+U+rVV10 relaxation, 2 runs (spin-polarised): 26 s (20 atoms, 90 k-points, 5 steps) and 45 s (40 atoms, 45 k-points, 4 steps) on 16 vCPUs (AMD EPYC).", "r²SCAN+U+rVV10 single point (20 atoms, 81 k-points, light settings): 20 s on 4 vCPUs (AMD EPYC).", "r²SCAN+U+rVV10 single point, 15 runs (spin-polarised): from 14 s (20 atoms, 90 k-points, light settings) to 1.9 min (80 atoms, 3×3×3 k-mesh, light settings) on 16 vCPUs, summing to 11 min.", "r²SCAN+U+rVV10 single point with band energies (20 atoms, 208 k-points, bands at 76 k-points, spin-polarised): 70 s on 16 vCPUs (Intel Xeon 6975P-C).", "r²SCAN+U+rVV10 single point with band energies (20 atoms, 208 k-points, bands at 8 k-points, spin-polarised): 2.2 min on 4 vCPUs (Intel Xeon 6975P-C).", "Together these used 4.3 vCPU-hours and 3 s of an H100."]}}